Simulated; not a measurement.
{"formula": "BeH2", "space_group": "Ibam", "property": "the elastic constants, and the bulk, shear and Young's moduli", "method": {"name": "small strains, starting from the crystal as relaxed in RPBE", "program": "our DFT code", "run_in": "RPBE", "as_run": ["Our DFT code strained the relaxed crystal, in RPBE."], "by_quantity": ["bulk modulus: RPBE, Hill's mean"], "in_general": "The cell is strained slightly along each independent direction, its atoms are relaxed, and the elastic constants are read from the stresses, in the ground state's own method and magnetic order. The moduli are Hill's means for a dense polycrystal at 0 K. They say how a perfect crystal gives at first, and nothing of when it yields or breaks. Our DFT code, VASP or ABINIT gives the forces and stresses, and our own scripts fit the constants to them. Outside our DFT code they also relax the atoms, and they correct VASP's stress for its cutoff."}, "notes": ["Our DFT code strained the relaxed crystal, in RPBE."], "structure": {"cell": {"a": 4.337, "b": 9.205, "c": 7.775}, "sites": [["Be", "4a", 0, 0, 0.25], ["Be", "8j", 0.1211, 0.1671, 0], ["H", "8j", 0.2052, 0.8012, 0], ["H", "16k", 0.2116, 0.087, 0.151]], "relaxed_in": "RPBE", "starting_structure": "a measured one from the Crystallography Open Database"}, "values": {"bulk_modulus_in_GPa": 18, "shear_modulus_in_GPa": 21, "Young's_modulus_in_GPa": 46}, "notes_on_the_results": {"notes": ["Elastic constants in GPa (atoms relaxed under strains of about 1%, x along a and y in the plane of a and b): C₁₁ = 31.8, C₁₂ = −3.2, C₁₃ = −0.1, C₂₂ = 56.0, C₂₃ = 8.5, C₃₃ = 79.8, C₄₄ = 29.2, C₅₅ = 12.0, C₆₆ = 19.7.", "A polycrystal, by Hill's mean: bulk modulus 18.0 GPa, shear modulus 21.4 GPa, Young's modulus 46.0 GPa, Poisson's ratio 0.07."]}, "run_times": {"this_calculation": ["Our DFT code, RPBE relaxation in a fixed cell for the elastic constants, 6 runs (18 atoms, 144 k-points): from 6 s (4 steps) to 23 s (5 steps) on 16 vCPUs, summing to 60 s.", "Our DFT code, RPBE relaxation in a fixed cell for the elastic constants (18 atoms, 144 k-points, 2 steps): 5 s on 4 vCPUs (AMD EPYC).", "Together these used 16 vCPU-minutes."]}}